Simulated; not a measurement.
{"formula": "Ac3TaO7", "space_group": "Cmcm", "property": "relaxed structure and formation energy", "method": {"name": "r²SCAN", "program": "dft", "known_error": "On oxides and halides in our tests, it missed measured formation enthalpies by 0.07 eV per atom and volumes by 1% on average."}, "notes": ["A learned potential took the relaxation's first steps, and DFT finished it. No distortion of lower symmetry was looked for, except any that an order of spins or orbitals brings, so the crystal may be unstable against one.", "The values with spin–orbit coupling rest on a further run, with no atom moved. All the others leave it out.", "The hull is built from a list of measured and predicted phases of these elements, in the same method. Most of those were relaxed by a learned potential and then loosely by DFT, which in a few left the potential's cell as it was.", "In our tests the cohesive energies of 22 transition metals missed by 0.4 eV per atom on average, and a compound carries its elements' errors in proportion.", "A label such as Ac1 counts that element's sites, in the structure's order.", "The formation energy is relative to fcc Ac, bcc Ta and O₂ molecules.", "Actinium has no stable isotope, so this crystal is radioactive.", "In a wide-gap oxide of Ti, V, Nb, Ta, Mo or W, the gap in r²SCAN is typically 0 to 15% below the measured edge of absorption, by our tests.", "With spin–orbit coupling a gap in r²SCAN is usually too narrow, so it needn't be nearer the real one than the gap without."], "values": {"formation_energy_eV_per_atom": -3.598, "energy_above_hull_meV_per_atom": 0, "cohesive_energy_eV_per_atom": 7.09, "band_gap_eV": 4.02, "gap_is_direct": false, "least_direct_gap_eV": 4.1, "density_g_per_cm3": 9.05, "volume_Å3_per_atom": 16.26, "magnetic_order": "none", "formation_energy_with_spin_orbit_eV_per_atom": -3.594, "band_gap_with_spin_orbit_eV": 3.86, "least_direct_gap_with_spin_orbit_eV": 3.94, "dimensions_of_bonding": 3, "is_polar": false, "nearest_neighbours_Å": {"Ta–O": 2.0, "Ac–O": 2.42}, "neighbours": {"Ac1": "8 O (4 at 2.50 and 4 at 2.87 Å) [distorted AcO₈ cube]", "Ac2": "7 O at 2.42 to 2.81 Å [distorted AcO₇ pentagonal bipyramid; 2 more O at 3.59 Å]", "Ta": "6 O (4 at 2.00 and 2 at 2.04 Å) [TaO₆ octahedron]", "O1": "2 Ta at 2.04 Å (154° apart) and 2 Ac at 2.81 Å", "O2": "4 Ac (2 at 2.42 and 2 at 2.50 Å)", "O3": "1 Ta at 2.00 Å and 3 Ac (1 at 2.55, 1 at 2.66 and 1 at 2.87 Å)"}, "shortest_distances_of_other_pairs_Å": {"Ac–Ta": 3.61, "Ac–Ac": 3.93, "Ta–Ta": 3.97}, "lowest_mixture_of_other_formulas": [{"formula": "AcTaO4", "space_group": "Cmc2_1", "share_of_atoms": 0.545, "formation_energy_eV_per_atom": -3.532, "structure_is_by_analogy": true}, {"formula": "Ac2O3", "space_group": "P-3m1", "share_of_atoms": 0.455, "formation_energy_eV_per_atom": -3.6, "structure_is_from": "the Materials Project"}], "energy_above_that_mixture_meV_per_atom": -36}, "structure": {"cell": {"a": 11.592, "b": 7.77, "c": 7.941}, "sites": [["Ac", "4a", 0, 0, 0], ["Ac", "8g", 0.2248, 0.3046, 0.25], ["Ta", "4b", 0, 0.5, 0], ["O", "4c", 0, 0.4411, 0.25], ["O", "8g", 0.1298, 0.0279, 0.25], ["O", "16h", 0.1212, 0.3203, 0.5334]], "relaxed_in": "r²SCAN", "before_relaxation": {"source": "a calculated one from the Alexandria database", "space_group": "Cmcm", "cell": {"a": 11.591, "b": 7.835, "c": 8.001}, "sites": [["Ac", "4a", 0, 0, 0], ["Ac", "8g", 0.2259, 0.2996, 0.25], ["Ta", "4b", 0, 0.5, 0], ["O", "4c", 0, 0.4441, 0.25], ["O", "8g", 0.1301, 0.025, 0.25], ["O", "16h", 0.1218, 0.3187, 0.5311]]}}, "notes_on_the_results": {"notes": ["Through its 8 O, Ac1 shares edges with 10 Ac and 2 Ta. Through its 7 O, Ac2 shares edges with 6 Ac and 2 Ta, and corners with 3 Ac and 2 Ta. Through its 6 O, Ta shares edges with 6 Ac, and corners with 4 Ac and 2 Ta (Ta–O–Ta 154°).", "Learned potentials relaxed some other structures of this formula and put them higher, and DFT didn't calculate them, so one may still be lower. The nearest are in space groups C222_1 and P-1, and are estimated to lie about 20 and 20 meV per atom higher.", "The relaxed crystal is itself among the listed phases, one built by analogy with a form of La₃TaO₇.", "No moments survive from a start with parallel spins.", "The band gap is indirect, from the zone-boundary point k = (1, 0, 0) to Γ. The least direct gap lies at a point near k = (0.71, 0, 0). Here k is in the reciprocal axes of the conventional cell."]}, "run_times": {"relaxation_and_ground_state": ["The learned potential PET-MAD, first guess at the structure, which DFT may not use (22 atoms): 12 s on 4 vCPUs (AMD EPYC).", "r²SCAN single point, 2 runs (22 atoms): 20 s (16 k-points) and 1.9 min (36 k-points, spin-polarised) on 4 vCPUs (Intel Xeon).", "r²SCAN single point (22 atoms, 128 k-points): 34 s on 16 vCPUs (Intel Xeon).", "r²SCAN relaxation (22 atoms, 36 k-points, 8 steps): 70 s on 16 vCPUs (Intel Xeon).", "r²SCAN single point with band energies, 2 runs (22 atoms, 36 k-points): 7 s (bands at 21 k-points) and 23 s (bands at 52 k-points) on 16 vCPUs.", "r²SCAN+SOC single point with band energies, 2 runs (22 atoms, 16 k-points): 2.2 min (bands at 12 k-points) and 8.8 min (with a search for the band edges over many further k-points) on 16 vCPUs.", "Together these used 3.7 vCPU-hours."]}}